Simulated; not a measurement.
{"formula": "Rb2Al2P2S9", "space_group": "Pmn2_1", "property": "refractive index and optical absorption", "method": {"name": "r²SCAN+rVV10 by independent particles, moved to HSE06's gap, without excitons, local fields, phonons or spin–orbit coupling", "program": "dft", "known_error": "In our tests on 54 crystals with direct gaps over 1.2 eV, it missed the refractive index measured below the gap by 3% on average, while Abbe numbers were about a quarter too high, and absorption near the edge was often only half the measured."}, "notes": ["The onsets share the error of HSE06's gap. In our tests on 150 semiconductors to which it gave 1 to 4 eV, HSE06 missed the measured gap by 0.3 eV on average, and was up to about 1 eV too narrow in ionic ones.", "Coordinates of k are in the reciprocal axes of the conventional cell.", "The remaining notes are on the crystal's structure and ground state.", "The gap in r²SCAN+rVV10 is typically 20 to 30% too narrow, by our tests."], "structure": {"cell": {"a": 7.064, "b": 11.868, "c": 9.6}, "sites": [["Rb", "2a", 0, 0.0974, 0], ["Rb", "2a", 0, 0.6132, 0.3447], ["Al", "4b", 0.2421, 0.2969, 0.304], ["P", "2a", 0, 0.0574, 0.4242], ["P", "2a", 0, 0.3119, 0.6205], ["S", "2a", 0, 0.1325, 0.6251], ["S", "2a", 0, 0.3463, 0.821], ["S", "2a", 0, 0.3575, 0.1794], ["S", "2a", 0, 0.6504, 0.6947], ["S", "2a", 0, 0.8956, 0.4671], ["S", "4b", 0.2421, 0.1033, 0.3186], ["S", "4b", 0.2422, 0.3705, 0.525]], "relaxed_in": "r²SCAN+rVV10", "starting_structure": "a guess, made by putting other elements into another crystal's structure, and relaxing or resizing it with learned potentials"}, "values": {"refractive_index_at_long_wavelengths": 2.04, "electronic_permittivity": 4.16, "refractive_index_at_589_nm": 2.11, "refractive_index_at_589_nm_by_polarisation": {"along a": 2.07, "along b": 2.13, "along c": 2.13}, "birefringence_at_long_wavelengths": 0.042, "birefringence_at_589_nm": 0.053, "abbe_number": 20, "onset_of_direct_absorption_at_1_per_μm_eV": 3.96, "onset_above_band_gap_eV": 0.27, "onset_of_direct_absorption_at_10_per_μm_eV": 4.33, "direct_absorption_at_589_nm_per_μm": 0, "efficiency_of_an_ideal_solar_cell_0.5_μm_thick_by_direct_absorption_percent": 0.2}, "ground_state": {"method": "r²SCAN+rVV10", "program": "dft", "energy_above_hull_meV_per_atom": 0, "magnetic_order": "none"}, "notes_on_the_results": {"notes": ["Every transition is moved up by 0.74 eV, which makes the least direct gap 3.69 eV, as in HSE06. That is also its band gap.", "The transition across r²SCAN+rVV10's least direct gap, at the zone-boundary point k = (0, 0.5, 0), is weak: its Kane energy 2|p|²/m is 0.02 eV, as a mean over polarisations (0.00 along a, 0.00 along b and 0.07 along c). The first transition at that point whose mean Kane energy is 1 eV or more lies 1.04 eV higher.", "Some polarisation reaches 1 per μm at 3.91 eV, and at 4.20 eV all of them do, a spread of 0.29 eV. By axis, it is first reached at 4.20 eV along a, 3.92 eV along b and 3.91 eV along c.", "Up to 11 eV, the mean ε₂, smoothed by 0.1 eV, has peaks of 4.9 at 5.9 eV, 4.2 at 6.5 eV, 6.6 at 8.3 eV and 6.3 at 8.9 eV."]}, "run_times": {"this_property": ["HSE06 single point with band energies (30 atoms, 12 k-points, bands at 6 k-points): 38 s on 32 vCPUs (Intel Xeon).", "r²SCAN+rVV10 single point with independent-particle optics (30 atoms, 24 k-points, 232 bands, k·p interpolation between the k-points): 77 s on 16 vCPUs (Intel Xeon).", "r²SCAN+rVV10 single point with independent-particle optics (30 atoms, 24 k-points, 1 k-point for the optics, 62 empty bands): 43 s on 16 vCPUs (Intel Xeon).", "Together these used 52 vCPU-minutes."]}}